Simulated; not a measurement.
{"formula": "LaCuSi", "space_group": "P6_3/mmc", "property": "Seebeck coefficient against doping and temperature", "of": {"carriers": "electrons"}, "method": {"name": "Boltzmann equation at a constant relaxation time, on HSE06's bands with spin–orbit coupling, as our own script fitted them to its levels and r²SCAN's", "program": "Our DFT code and BoltzTraP2 26.3.1", "known_error": "In our tests on five undoped semimetals at 300 K, it had the wrong sign in two, and missed the measured coefficients by 8 to 79 μV/K, while it gave another, Fe₂VAl, a false gap of about 1 eV. In later tests with our DFT code on ScAs and WSi₂, whose bands overlap by over 1 eV, it had the right signs, and missed their small coefficients by up to 7 μV/K. Our only test on a doped crystal whose bands overlap by over 0.1 eV in r²SCAN was Cu₃SbSe₄, which is really a semiconductor, and there it missed measured coefficients by up to 370 μV/K. Our checks add no k-points between the lines that a note describes, so a value can occasionally be off by several times what they show, above all where many bands cross near an edge, as in a supercell."}, "notes": ["Each mass is that of one parabolic band with as many electrons and the same conductivity or Seebeck coefficient. Those are of the electrons alone, and count the undoped crystal's own among them.", "The values without an axis are for grains of all orientations side by side.", "While one sign of carrier conducts, the coefficient depends on how the relaxation time changes with energy, and not on its length. The second set of values has scattering in proportion to the density of states, which in doped crystals missed measurements by more, nearly always falling short, and sometimes had the wrong sign. Among undoped semimetals it had the measured sign in CoSi, NbP, NbAs, TaAs and ScAs, but on r²SCAN's bands not in Fe₂VAl.", "Doping only moves the Fermi level in the static crystal's bands, which is crude at 10²¹ per cm³. Phonon drag and polarons are left out, and whether the crystal can be so doped or so heated isn't calculated."], "caution": "Some of these results are doubtful; see the notes after them.", "structure": {"cell": {"a": 4.215, "c": 8.391}, "sites": [["La", "2a", 0, 0, 0], ["Cu", "2c", "1/3", "2/3", 0.25], ["Si", "2d", "1/3", "2/3", 0.75]], "relaxed_in": "r²SCAN", "starting_structure": "a measured one from the Crystallography Open Database"}, "values": {"net_doping_per_cm3": [1e+18, 1e+19, 1e+20, 1e+21], "seebeck_coefficient_microvolt_per_K": {"300 K": [-14, -14, -14, -13], "600 K": [-25, -25, -25, -27], "900 K": [-30, -30, -31, -36]}, "seebeck_coefficient_with_scattering_by_density_of_states_microvolt_per_K": {"300 K": [16, 16, 16, 25], "600 K": [41, 41, 41, 45], "900 K": [49, 49, 50, 57]}, "seebeck_coefficient_by_axis_microvolt_per_K": {"a": {"300 K": [-14, -14, -14, -13], "600 K": [-24, -24, -24, -26], "900 K": [-27, -28, -28, -33]}, "c": {"300 K": [-15, -15, -14, -10], "600 K": [-31, -31, -30, -30], "900 K": [-50, -50, -51, -59]}}, "conductivity_over_relaxation_time_1e18_per_ohm_m_s": {"300 K": [140, 140, 140, 160], "600 K": [130, 130, 140, 150], "900 K": [130, 130, 140, 150]}, "conductivity_over_relaxation_time_by_axis_1e18_per_ohm_m_s": {"a": {"300 K": [180, 180, 180, 210], "600 K": [180, 180, 180, 210], "900 K": [180, 180, 180, 200]}, "c": {"300 K": [45, 45, 46, 51], "600 K": [43, 43, 44, 50], "900 K": [42, 42, 43, 50]}}, "undoped_seebeck_coefficient_microvolt_per_K": {"300 K": -14, "600 K": -25, "900 K": -30}, "undoped_seebeck_coefficient_with_scattering_by_density_of_states_microvolt_per_K": {"300 K": 16, "600 K": 41, "900 K": 49}, "undoped_seebeck_coefficient_by_axis_microvolt_per_K": {"a": {"300 K": -14, "600 K": -24, "900 K": -27}, "c": {"300 K": -15, "600 K": -31, "900 K": -50}}, "undoped_conductivity_over_relaxation_time_1e18_per_ohm_m_s": {"300 K": 140, "600 K": 130, "900 K": 130}, "undoped_conductivity_over_relaxation_time_by_axis_1e18_per_ohm_m_s": {"a": {"300 K": 180, "600 K": 180, "900 K": 180}, "c": {"300 K": 45, "600 K": 43, "900 K": 42}}, "undoped_carriers_of_each_sign_per_cm3": {"300 K": 8.5e+20, "600 K": 9e+20, "900 K": 1e+21}, "fermi_level_above_the_conduction_band_bottom_eV": {"300 K": [0.21, 0.21, 0.22, 0.29], "600 K": [0.19, 0.19, 0.2, 0.27], "900 K": [0.17, 0.17, 0.17, 0.24]}, "conductivity_mass_in_electron_masses": {"300 K": [0.45, 0.45, 0.45, 0.53], "600 K": [0.5, 0.5, 0.51, 0.59], "900 K": [0.59, 0.59, 0.6, 0.68]}, "seebeck_mass_in_electron_masses": {"300 K": [1.8, 1.8, 1.8, 1.8], "600 K": [1.8, 1.8, 1.8, 1.9], "900 K": [2.0, 2.0, 2.0, 2.1]}, "highest_power_factor_over_relaxation_time_1e10_W_per_m_K2_s": {"300 K": null, "600 K": 11, "900 K": 19}, "doping_at_that_power_factor_per_cm3": {"300 K": null, "600 K": 1e+21, "900 K": 1e+21}, "seebeck_coefficient_at_that_power_factor_microvolt_per_K": {"300 K": null, "600 K": -27, "900 K": -36}, "overlap_of_these_bands_eV": 1.24}, "ground_state": {"method": "r²SCAN", "program": "our DFT code", "energy_above_hull_meV_per_atom": 0, "magnetic_order": "none"}, "notes_on_the_results": {"notes": ["The bands are r²SCAN's, corrected by a fit to HSE06's own levels at 52 k-points. Near the edges the fit misses a point that is left out of it by about 8 meV, on average.", "The bands have an overlap of 1.24 eV, against an overlap of 1.08 eV in r²SCAN with spin–orbit coupling. A narrow gap or an overlap can change much with the method, and these results with it. HSE06 places f bands only roughly, so these results would be unreliable if the narrow f bands of La lay near a band edge, which this calculation doesn't tell.", "Within 0.3 eV of their bottom, the conduction bands have minima at M (3 valleys) and at M (3 valleys, 0.04 eV higher). Valleys with a barrier of under 15 meV between them count as one. Where two bands cross, the interpolation can make the crossing look like a valley.", "The sums count the calculated bands' states within 1.2 eV of the band edges, with BoltzTraP2's limit on the Fermi function's argument (fd._FD_XMAX) set to 60. For the second set, our script finds the mean squared velocity at each energy in bins of 0.005 meV, on up to eight randomly shifted k-meshes.", "BoltzTraP2 interpolated the bands from 3,225 k-points that symmetry leaves distinct, and misses further points in and around the overlap by about 5 meV. The crystal's lattice planes lie up to 8.4 Å apart, so each k-point near a band edge was put on a line of 20 across the zone, at right angles to those planes. As a check, the sums were repeated with lines of half as many, and with a Fourier series that is smoother from one line to the next, and on a coarser mesh of the interpolated bands, each time with other random shifts. That changes the given tables of Seebeck coefficients and conductivities by 4% or less, with a coefficient's size taken as at least 86 μV/K and at most 500. Any that it changes by over 5%, or doesn't give, is null, as is an axis's coefficient wherever its conductivity is. So is any mass or power factor that rests on one, or itself changes by over 10%, or whose best doping isn't settled.", "If the real crystal has a gap, even HSE06 may leave it too narrow or closed, since the structure was relaxed without one, which can move the bonds that set it.", "The undoped crystal's own electrons and holes change the coefficient by 10 μV/K or more up to 10²¹ per cm³ at 300 K, up to 10²¹ at 600 K and up to 10²¹ at 900 K, and the second set's often at heavier doping and lower temperature too. Those values hang on the overlap, and on giving electrons and holes the same relaxation time.", "The undoped values hang on the overlap, and the coefficient above all on the assumption that electrons and holes have the same relaxation time. At 300, 600 and 900 K the two sets disagree even in its sign, so the bands alone don't settle it.", "The highest power factor is sought among the dopings of 10¹⁷ to 10²¹ per cm³ that give the coefficient the carriers' own sign, and leave the Fermi level within 0.5 eV of the overlap. At 600 and 900 K it is still rising at one of those limits. At 600 and 900 K its coefficient is under 100 μV/K in size, so the carriers' own conduction of heat would leave a poor thermoelectric.", "The remaining notes are on the crystal's structure and ground state.", "An estimate puts this formula's other structure higher. It rests on a stored DFT result in VASP's r²SCAN, shifted by a fit to the scale of our DFT code's r²SCAN. Only the shift depends on a structure that a learned potential relaxed."]}, "run_times": {"this_property": ["Our DFT code, r²SCAN+SOC single point with band energies, 25 runs (6 atoms, 500 k-points): from 8 s (bands at 36 k-points) to 57 s (bands at 168 k-points) on 16 vCPUs, summing to 12 min.", "Gaussian-process model of a hybrid's correction to the bands, 4 runs: 2 s each on 4 vCPUs (AMD EPYC), summing to 8 s.", "Our DFT code, HSE06+SOC single point with band energies, 3 runs (6 atoms, 75 k-points, light settings): from 5.2 min (bands at 12 k-points) to 9.2 min (bands at 18 k-points) on 16 vCPUs (AMD EPYC), summing to 21 min.", "BoltzTraP2, band interpolation and Boltzmann transport, 3 runs (6 atoms, 12 bands): from 3.6 min (2,735 irreducible k-points) to 4.6 min (3,225 irreducible k-points) on 16 vCPUs (AMD EPYC), summing to 12 min.", "BoltzTraP2, band interpolation and Boltzmann transport (6 atoms, 12 bands, 3,225 irreducible k-points): 3.1 min on 4 vCPUs (AMD EPYC).", "BoltzTraP2, band interpolation and search for valleys (6 atoms, 12 bands, 718 irreducible k-points): 50 s on 4 vCPUs (AMD EPYC).", "Together these used 12 vCPU-hours."]}}